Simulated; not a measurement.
{"formula": "RuSi2", "space_group": "Cmce", "property": "surface energy and band edges", "of": {"face": "(1 0 0)", "termination": "Ru, with 4 Si at 0.89 Å beneath it as cut"}, "method": {"name": "r²SCAN on a slab, with HSE06 for the band edges that are marked so", "program": "dft", "known_error": "In our tests on ten faces, ionisation energies were on average 0.4 eV off in HSE06 and 0.8 in r²SCAN, and up to 1.1 and 1.7 too low (MgO), and seven faces' affinities 0.3 and 0.4 eV off on average, and up to 0.9 and 1.2; the surface energy is untested."}, "notes": ["The band edges are the crystal's own, and leave out the face's states in the gap.", "The cut breaks 24.3 Ru–Si (2.45 to 2.47 Å) and 6.1 Si–Si (2.53 Å) bonds per nm², for the two new faces together.", "The slab is bare and stoichiometric. A learned potential (PET-OMat) chose its cut and starting positions, from which r²SCAN relaxed it, with its middle held. A reconstruction may have been missed.", "The remaining notes are on the crystal's structure and ground state.", "In an intermetallic compound, boride, carbide or silicide of a transition metal, the gap in r²SCAN can be too wide as well as too narrow."], "values": {"surface_energy_J_per_m2": 2.39, "ionisation_energy_eV": 4.23, "electron_affinity_eV": 3.45, "ionisation_energy_hse06_eV": 4.42, "electron_affinity_hse06_eV": 3.3, "gap_at_face_eV": 0.01, "empty_surface_states_below_conduction_bottom_eV": 0.77, "tensile_surface_stress_averaged_over_directions_N_per_m": 2.5, "outer_atoms_move_out_from_slab_middle_A": {"Ru": -0.12}}, "structure": {"cell": {"a": 10.136, "b": 8.071, "c": 8.172}, "sites": [["Ru", "8d", 0.2148, 0, 0], ["Ru", "8f", 0, 0.1887, 0.1829], ["Si", "16g", 0.1269, 0.0508, 0.7248], ["Si", "16g", 0.1277, 0.2227, 0.4441]], "relaxed_in": "r²SCAN", "starting_structure": "a calculated one from the Materials Project", "slab": {"atoms": 96, "thickness_A": 20.3, "surface_cell": {"a": 8.07, "b": 8.17, "gamma": 90.0}}}, "ground_state": {"method": "r²SCAN", "program": "dft", "energy_above_hull_meV_per_atom": 0, "magnetic_order": "none"}, "notes_on_the_results": {"notes": ["The band edges in HSE06 rest on its gap for the crystal, of 1.12 eV. In our tests on eight semiconductors of Ru or Ir, HSE06's gaps were 0.3 eV wider than measured on average, and r²SCAN's were the nearer in six."]}, "run_times": {"this_property": ["The learned potential PET-OMat, first guess at the structure, which DFT may not use (24 atoms): 10 s on 4 vCPUs (AMD EPYC).", "The learned potential PET-OMat, screening and relaxations of candidate slabs, 4 runs: from 62 s (at most 128 atoms, 1 face) to 6.8 min (at most 128 atoms, 12 faces) on 16 vCPUs (AMD EPYC), summing to 13 min.", "r²SCAN relaxation in a fixed cell, 11 runs (cell with vacuum): from 25 s (48 atoms, 12 k-points, 5 steps) to 4.6 min (72 atoms, 36 k-points, 8 steps) on 16 vCPUs, summing to 16 min.", "r²SCAN single point, 17 runs: from 9 s (24 atoms, 5×5×5 k-mesh) to 4.5 min (72 atoms, 81 k-points, cell with vacuum) on 16 vCPUs, summing to 27 min.", "r²SCAN single point, 3 runs: from 42 s (24 atoms, 112 k-points) to 1.8 min (24 atoms, 693 k-points) on 4 vCPUs (AMD EPYC), summing to 3.3 min.", "HSE06 single point with band energies (24 atoms, 64 k-points, bands at 4 k-points): 58 s on 16 vCPUs (Intel Xeon 6975P-C).", "r²SCAN single point with band energies (24 atoms, 64 k-points, bands at 1 k-point): 17 s on 4 vCPUs (AMD EPYC).", "r²SCAN single point with band energies (96 atoms, 16 k-points, bands at 16 k-points, cell with vacuum): 2.4 min on 16 vCPUs (AMD EPYC).", "HSE06 single point, 4 runs (cell with vacuum): from 26 min (72 atoms, 4 k-points) to 49 min (48 atoms, 16 k-points) on 16 vCPUs (AMD EPYC), summing to 2.6 h.", "Together these used 57 vCPU-hours.", "These runs were for 4 cuts of its faces together."]}}